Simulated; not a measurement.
{"series": "dissociative adsorption, as the reaction changes (crystal: GaAs; face: (001)-β2(2×4); cover of the other sites: none; at a threefold atom at the trench's edge and the dimer atom that it bears (bare Ga and bare As))", "what_changes": "the reaction", "about": "These values are gathered from the members' own records, and the series may have further members that aren't given here. A pair of members is compared in the methods that have both. The methods disagree on it if two put it in opposite orders, each by more than any stated margin, and it's otherwise too close to tell if one is within that margin. Signs are counted likewise. A percentage is null where the mean size is within the margin. Agreement between methods doesn't show that they're right.", "quantities": [{"quantity": "the barrier from the lowest earlier minimum on the surface to the saddle, in eV", "methods_and_checks": ["Plane-wave PAW DFT on slabs in the DFT code, with no zero-point terms. A learned potential proposed the structures, r²SCAN+rVV10 converged them, and any other method is a single point on those. This sort of step missed our check against measurements. Against 3 measured activation energies of hydrides' and HCl's sticking on Si(001) and Ge(001), with zero-point terms added and the lowest of our mechanisms for each, r²SCAN+rVV10 was off by 0.33 eV on average (98% of their mean size), and too low in each. On the same structures the error was 0.26 eV (77%) in HSE06-D3(BJ), 0.21 eV (62%) in rev-vdW-DF2, 0.19 eV (57%) in RPBE. An apparent activation energy of sticking is only a rough measure of the saddle's energy from the gas. RPBE has no dispersion term, so can put a state that dispersion binds, as it does a large adsorbed molecule, far too high. The methods' agreement is therefore also counted without it."], "members": [{"member": "Al(CH₃)₃(g) → Al(CH₃)₂* + CH₃*", "note": "A path with no barrier was found."}, {"member": "AsH₂C(CH₃)₃(g) → AsHC(CH₃)₃* + H*", "r²SCAN+rVV10": 1.08, "HSE06-D3(BJ)": 1.17, "rev-vdW-DF2": 1.02, "RPBE": 0.92, "ωB97M-V": 1.45}, {"member": "AsH₃(g) → AsH₂* + H*", "r²SCAN+rVV10": 1.04, "HSE06-D3(BJ)": 1.12, "rev-vdW-DF2": 1.01, "RPBE": 0.96, "ωB97M-V": 1.37}, {"member": "CBr₄(g) → CBr₃* + Br*", "note": "No path was found."}, {"member": "CCl₄(g) → CCl₃* + Cl*", "note": "Its own record lists a doubt. One of its states has partly filled levels, and so no true spin state.", "r²SCAN+rVV10": 0.32, "HSE06-D3(BJ)": 0.58, "rev-vdW-DF2": 0.37, "RPBE": 0.44}, {"member": "Ga(CH₃)₃(g) → Ga(CH₃)₂* + CH₃*", "note": "A path with no barrier was found."}, {"member": "Ga(C₂H₅)₃(g) → Ga(C₂H₅)₂* + C₂H₅*", "note": "A path with no barrier was found."}, {"member": "GaCl₃(g) → GaCl₂* + Cl*", "note": "Its own record says why its value may be off, so it's left out here."}, {"member": "H₂O(g) → OH* + H*", "r²SCAN+rVV10": 1.27, "HSE06-D3(BJ)": 1.34, "rev-vdW-DF2": 1.21, "RPBE": 1.18, "ωB97M-V": 1.43}, {"member": "H₂S(g) → SH* + H*", "r²SCAN+rVV10": 0.73, "HSE06-D3(BJ)": 0.81, "rev-vdW-DF2": 0.73, "RPBE": 0.66, "ωB97M-V": 0.97}, {"member": "In(CH₃)₃(g) → In(CH₃)₂* + CH₃*", "note": "A path with no barrier was found."}, {"member": "PH₂C(CH₃)₃(g) → PHC(CH₃)₃* + H*", "r²SCAN+rVV10": 1.32, "HSE06-D3(BJ)": 1.39, "rev-vdW-DF2": 1.26, "RPBE": 1.17, "ωB97M-V": 1.63}, {"member": "PH₃(g) → PH₂* + H*", "r²SCAN+rVV10": 1.21, "HSE06-D3(BJ)": 1.28, "rev-vdW-DF2": 1.18, "RPBE": 1.11, "ωB97M-V": 1.52}, {"member": "Sb(CH₃)₃(g) → Sb(CH₃)₂* + CH₃*", "note": "Its own record lists a doubt.", "r²SCAN+rVV10": 1.76, "HSE06-D3(BJ)": 1.94, "rev-vdW-DF2": 1.65, "RPBE": 1.75}, {"member": "SiH₄(g) → SiH₃* + H*", "r²SCAN+rVV10": 1.04, "HSE06-D3(BJ)": 1.06, "rev-vdW-DF2": 1.12, "RPBE": 1.06, "ωB97M-V": 1.24}, {"member": "Si₂H₆(g) → SiH₃* + SiH₃*", "r²SCAN+rVV10": 1.48, "HSE06-D3(BJ)": 1.47, "rev-vdW-DF2": 1.46, "RPBE": 1.31, "ωB97M-V": 1.69}, {"member": "Zn(CH₃)₂(g) → ZnCH₃* + CH₃*", "note": "A path with no barrier was found."}, {"member": "Zn(C₂H₅)₂(g) → ZnC₂H₅* + C₂H₅*", "note": "A path with no barrier was found."}], "agreement": {"margin": 0.03, "all methods but RPBE": {"on_each_member's_sign": {"agree": 10, "disagree": 0}, "on_each_pair's_order": {"agree": 40, "disagree": 3, "too_close_to_tell": 2}}, "all methods": {"on_each_member's_sign": {"agree": 10, "disagree": 0}, "on_each_pair's_order": {"agree": 39, "disagree": 4, "too_close_to_tell": 2}}, "HSE06-D3(BJ) against r²SCAN+rVV10": {"on_each_member's_sign": {"agree": 10, "disagree": 0}, "on_each_pair's_order": {"agree": 44, "disagree": 0, "too_close_to_tell": 1}, "mean_difference": 0.091, "mean_absolute_difference_as_percent_of_the_mean_size": 8.3, "mean_absolute_difference_in_changes_between_members_as_percent_of_their_mean_size": 18.1}, "rev-vdW-DF2 against r²SCAN+rVV10": {"on_each_member's_sign": {"agree": 10, "disagree": 0}, "on_each_pair's_order": {"agree": 41, "disagree": 1, "too_close_to_tell": 3}, "mean_difference": -0.024, "mean_absolute_difference_as_percent_of_the_mean_size": 4.4, "mean_absolute_difference_in_changes_between_members_as_percent_of_their_mean_size": 14.2}, "ωB97M-V against r²SCAN+rVV10": {"on_each_member's_sign": {"agree": 8, "disagree": 0}, "on_each_pair's_order": {"agree": 25, "disagree": 1, "too_close_to_tell": 2}, "mean_difference": 0.266, "mean_absolute_difference_as_percent_of_the_mean_size": 23.2, "mean_absolute_difference_in_changes_between_members_as_percent_of_their_mean_size": 33.3}, "RPBE against r²SCAN+rVV10": {"on_each_member's_sign": {"agree": 10, "disagree": 0}, "on_each_pair's_order": {"agree": 41, "disagree": 2, "too_close_to_tell": 2}, "mean_difference": -0.069, "mean_absolute_difference_as_percent_of_the_mean_size": 8.6, "mean_absolute_difference_in_changes_between_members_as_percent_of_their_mean_size": 22.9}}}, {"quantity": "the largest rise on the whole way from the reactants to the products, any desorption included, in eV", "methods_and_checks": ["Plane-wave PAW DFT on slabs in the DFT code, with no zero-point terms. A learned potential proposed the structures, r²SCAN+rVV10 converged them, and any other method is a single point on those. This sort of step missed our check against measurements. Against 3 measured activation energies of hydrides' and HCl's sticking on Si(001) and Ge(001), with zero-point terms added and the lowest of our mechanisms for each, r²SCAN+rVV10 was off by 0.33 eV on average (98% of their mean size), and too low in each. On the same structures the error was 0.26 eV (77%) in HSE06-D3(BJ), 0.21 eV (62%) in rev-vdW-DF2, 0.19 eV (57%) in RPBE. An apparent activation energy of sticking is only a rough measure of the saddle's energy from the gas. RPBE has no dispersion term, so can put a state that dispersion binds, as it does a large adsorbed molecule, far too high. The methods' agreement is therefore also counted without it."], "members": [{"member": "Al(CH₃)₃(g) → Al(CH₃)₂* + CH₃*", "note": "A path with no barrier was found. The rise from the adsorbed complex is unknown."}, {"member": "AsH₂C(CH₃)₃(g) → AsHC(CH₃)₃* + H*", "r²SCAN+rVV10": 1.08, "HSE06-D3(BJ)": 1.17, "rev-vdW-DF2": 1.02, "RPBE": 0.92, "ωB97M-V": 1.45}, {"member": "AsH₃(g) → AsH₂* + H*", "r²SCAN+rVV10": 1.04, "HSE06-D3(BJ)": 1.12, "rev-vdW-DF2": 1.01, "RPBE": 0.96, "ωB97M-V": 1.37}, {"member": "CBr₄(g) → CBr₃* + Br*", "note": "No path was found."}, {"member": "CCl₄(g) → CCl₃* + Cl*", "note": "Its own record lists a doubt. One of its states has partly filled levels, and so no true spin state.", "r²SCAN+rVV10": 0.32, "HSE06-D3(BJ)": 0.58, "rev-vdW-DF2": 0.37, "RPBE": 0.72}, {"member": "Ga(CH₃)₃(g) → Ga(CH₃)₂* + CH₃*", "note": "A path with no barrier was found. The rise from the adsorbed complex is unknown."}, {"member": "Ga(C₂H₅)₃(g) → Ga(C₂H₅)₂* + C₂H₅*", "note": "A path with no barrier was found. The rise from the adsorbed complex is unknown."}, {"member": "GaCl₃(g) → GaCl₂* + Cl*", "note": "Its own record says why its value may be off, so it's left out here."}, {"member": "H₂O(g) → OH* + H*", "r²SCAN+rVV10": 1.27, "HSE06-D3(BJ)": 1.34, "rev-vdW-DF2": 1.21, "RPBE": 1.18, "ωB97M-V": 1.43}, {"member": "H₂S(g) → SH* + H*", "r²SCAN+rVV10": 0.73, "HSE06-D3(BJ)": 0.81, "rev-vdW-DF2": 0.73, "RPBE": 0.66, "ωB97M-V": 0.97}, {"member": "In(CH₃)₃(g) → In(CH₃)₂* + CH₃*", "note": "A path with no barrier was found. The rise from the adsorbed complex is unknown."}, {"member": "PH₂C(CH₃)₃(g) → PHC(CH₃)₃* + H*", "r²SCAN+rVV10": 1.32, "HSE06-D3(BJ)": 1.39, "rev-vdW-DF2": 1.26, "RPBE": 1.17, "ωB97M-V": 1.63}, {"member": "PH₃(g) → PH₂* + H*", "r²SCAN+rVV10": 1.21, "HSE06-D3(BJ)": 1.28, "rev-vdW-DF2": 1.18, "RPBE": 1.11, "ωB97M-V": 1.52}, {"member": "Sb(CH₃)₃(g) → Sb(CH₃)₂* + CH₃*", "note": "Its own record lists a doubt.", "r²SCAN+rVV10": 1.76, "HSE06-D3(BJ)": 1.94, "rev-vdW-DF2": 1.65, "RPBE": 1.75}, {"member": "SiH₄(g) → SiH₃* + H*", "r²SCAN+rVV10": 1.04, "HSE06-D3(BJ)": 1.06, "rev-vdW-DF2": 1.12, "RPBE": 1.18, "ωB97M-V": 1.24}, {"member": "Si₂H₆(g) → SiH₃* + SiH₃*", "r²SCAN+rVV10": 1.48, "HSE06-D3(BJ)": 1.47, "rev-vdW-DF2": 1.46, "RPBE": 1.57, "ωB97M-V": 1.69}, {"member": "Zn(CH₃)₂(g) → ZnCH₃* + CH₃*", "note": "A path with no barrier was found. The rise from the adsorbed complex is unknown."}, {"member": "Zn(C₂H₅)₂(g) → ZnC₂H₅* + C₂H₅*", "note": "A path with no barrier was found. The rise from the adsorbed complex is unknown."}], "agreement": {"margin": 0.03, "all methods but RPBE": {"on_each_member's_sign": {"agree": 10, "disagree": 0}, "on_each_pair's_order": {"agree": 40, "disagree": 3, "too_close_to_tell": 2}}, "all methods": {"on_each_member's_sign": {"agree": 10, "disagree": 0}, "on_each_pair's_order": {"agree": 35, "disagree": 6, "too_close_to_tell": 4}}, "HSE06-D3(BJ) against r²SCAN+rVV10": {"on_each_member's_sign": {"agree": 10, "disagree": 0}, "on_each_pair's_order": {"agree": 44, "disagree": 0, "too_close_to_tell": 1}, "mean_difference": 0.091, "mean_absolute_difference_as_percent_of_the_mean_size": 8.3, "mean_absolute_difference_in_changes_between_members_as_percent_of_their_mean_size": 18.1}, "rev-vdW-DF2 against r²SCAN+rVV10": {"on_each_member's_sign": {"agree": 10, "disagree": 0}, "on_each_pair's_order": {"agree": 41, "disagree": 1, "too_close_to_tell": 3}, "mean_difference": -0.024, "mean_absolute_difference_as_percent_of_the_mean_size": 4.4, "mean_absolute_difference_in_changes_between_members_as_percent_of_their_mean_size": 14.2}, "ωB97M-V against r²SCAN+rVV10": {"on_each_member's_sign": {"agree": 8, "disagree": 0}, "on_each_pair's_order": {"agree": 25, "disagree": 1, "too_close_to_tell": 2}, "mean_difference": 0.266, "mean_absolute_difference_as_percent_of_the_mean_size": 23.2, "mean_absolute_difference_in_changes_between_members_as_percent_of_their_mean_size": 33.3}, "RPBE against r²SCAN+rVV10": {"on_each_member's_sign": {"agree": 10, "disagree": 0}, "on_each_pair's_order": {"agree": 37, "disagree": 4, "too_close_to_tell": 4}, "mean_difference": -0.003, "mean_absolute_difference_as_percent_of_the_mean_size": 11.5, "mean_absolute_difference_in_changes_between_members_as_percent_of_their_mean_size": 40.5}}}, {"quantity": "the saddle's energy from the gas, in eV", "methods_and_checks": ["Plane-wave PAW DFT on slabs in the DFT code, with no zero-point terms. A learned potential proposed the structures, r²SCAN+rVV10 converged them, and any other method is a single point on those. This sort of step missed our check against measurements. Against 3 measured activation energies of hydrides' and HCl's sticking on Si(001) and Ge(001), with zero-point terms added and the lowest of our mechanisms for each, r²SCAN+rVV10 was off by 0.33 eV on average (98% of their mean size), and too low in each. On the same structures the error was 0.26 eV (77%) in HSE06-D3(BJ), 0.21 eV (62%) in rev-vdW-DF2, 0.19 eV (57%) in RPBE. An apparent activation energy of sticking is only a rough measure of the saddle's energy from the gas. RPBE has no dispersion term, so can put a state that dispersion binds, as it does a large adsorbed molecule, far too high. The methods' agreement is therefore also counted without it."], "members": [{"member": "Al(CH₃)₃(g) → Al(CH₃)₂* + CH₃*", "note": "A path with no barrier was found."}, {"member": "AsH₂C(CH₃)₃(g) → AsHC(CH₃)₃* + H*", "r²SCAN+rVV10": -0.08, "HSE06-D3(BJ)": -0.27, "rev-vdW-DF2": 0.08, "RPBE": 0.82, "ωB97M-V": 0.23}, {"member": "AsH₃(g) → AsH₂* + H*", "r²SCAN+rVV10": 0.37, "HSE06-D3(BJ)": 0.25, "rev-vdW-DF2": 0.5, "RPBE": 0.92, "ωB97M-V": 0.68}, {"member": "CBr₄(g) → CBr₃* + Br*", "note": "No path was found."}, {"member": "CCl₄(g) → CCl₃* + Cl*", "note": "Its own record lists a doubt. One of its states has partly filled levels, and so no true spin state.", "r²SCAN+rVV10": -0.2, "HSE06-D3(BJ)": -0.08, "rev-vdW-DF2": -0.09, "RPBE": 0.72}, {"member": "Ga(CH₃)₃(g) → Ga(CH₃)₂* + CH₃*", "note": "A path with no barrier was found."}, {"member": "Ga(C₂H₅)₃(g) → Ga(C₂H₅)₂* + C₂H₅*", "note": "A path with no barrier was found."}, {"member": "GaCl₃(g) → GaCl₂* + Cl*", "note": "Its own record says why its value may be off, so it's left out here."}, {"member": "H₂O(g) → OH* + H*", "r²SCAN+rVV10": 0.39, "HSE06-D3(BJ)": 0.51, "rev-vdW-DF2": 0.54, "RPBE": 0.9, "ωB97M-V": 0.56}, {"member": "H₂S(g) → SH* + H*", "r²SCAN+rVV10": -0.06, "HSE06-D3(BJ)": -0.08, "rev-vdW-DF2": 0.07, "RPBE": 0.47, "ωB97M-V": 0.24}, {"member": "In(CH₃)₃(g) → In(CH₃)₂* + CH₃*", "note": "A path with no barrier was found."}, {"member": "PH₂C(CH₃)₃(g) → PHC(CH₃)₃* + H*", "r²SCAN+rVV10": -0.05, "HSE06-D3(BJ)": -0.21, "rev-vdW-DF2": 0.12, "RPBE": 0.89, "ωB97M-V": 0.24}, {"member": "PH₃(g) → PH₂* + H*", "r²SCAN+rVV10": 0.38, "HSE06-D3(BJ)": 0.31, "rev-vdW-DF2": 0.52, "RPBE": 0.92, "ωB97M-V": 0.72}, {"member": "Sb(CH₃)₃(g) → Sb(CH₃)₂* + CH₃*", "note": "Its own record lists a doubt.", "r²SCAN+rVV10": 0.55, "HSE06-D3(BJ)": 0.4, "rev-vdW-DF2": 0.67, "RPBE": 1.54}, {"member": "SiH₄(g) → SiH₃* + H*", "r²SCAN+rVV10": 0.69, "HSE06-D3(BJ)": 0.6, "rev-vdW-DF2": 0.83, "RPBE": 1.18, "ωB97M-V": 0.85}, {"member": "Si₂H₆(g) → SiH₃* + SiH₃*", "r²SCAN+rVV10": 0.89, "HSE06-D3(BJ)": 0.65, "rev-vdW-DF2": 0.96, "RPBE": 1.57, "ωB97M-V": 1.02}, {"member": "Zn(CH₃)₂(g) → ZnCH₃* + CH₃*", "note": "A path with no barrier was found."}, {"member": "Zn(C₂H₅)₂(g) → ZnC₂H₅* + C₂H₅*", "note": "A path with no barrier was found."}], "agreement": {"margin": 0.03, "all methods but RPBE": {"on_each_member's_sign": {"agree": 7, "disagree": 3}, "on_each_pair's_order": {"agree": 35, "disagree": 6, "too_close_to_tell": 4}}, "all methods": {"on_each_member's_sign": {"agree": 6, "disagree": 4}, "on_each_pair's_order": {"agree": 30, "disagree": 9, "too_close_to_tell": 6}}, "HSE06-D3(BJ) against r²SCAN+rVV10": {"on_each_member's_sign": {"agree": 10, "disagree": 0}, "on_each_pair's_order": {"agree": 35, "disagree": 3, "too_close_to_tell": 7}, "mean_difference": -0.08, "mean_absolute_difference_as_percent_of_the_mean_size": 35.0, "mean_absolute_difference_in_changes_between_members_as_percent_of_their_mean_size": 32.6}, "rev-vdW-DF2 against r²SCAN+rVV10": {"on_each_member's_sign": {"agree": 7, "disagree": 3}, "on_each_pair's_order": {"agree": 39, "disagree": 0, "too_close_to_tell": 6}, "mean_difference": 0.132, "mean_absolute_difference_as_percent_of_the_mean_size": 36.1, "mean_absolute_difference_in_changes_between_members_as_percent_of_their_mean_size": 7.4}, "ωB97M-V against r²SCAN+rVV10": {"on_each_member's_sign": {"agree": 5, "disagree": 3}, "on_each_pair's_order": {"agree": 22, "disagree": 0, "too_close_to_tell": 6}, "mean_difference": 0.251, "mean_absolute_difference_as_percent_of_the_mean_size": 69.1, "mean_absolute_difference_in_changes_between_members_as_percent_of_their_mean_size": 22.3}, "RPBE against r²SCAN+rVV10": {"on_each_member's_sign": {"agree": 6, "disagree": 4}, "on_each_pair's_order": {"agree": 33, "disagree": 2, "too_close_to_tell": 10}, "mean_difference": 0.705, "mean_absolute_difference_as_percent_of_the_mean_size": 192.6, "mean_absolute_difference_in_changes_between_members_as_percent_of_their_mean_size": 54.5}}}, {"quantity": "the adsorption energy, in eV", "methods_and_checks": ["Plane-wave PAW DFT on slabs in the DFT code, with no zero-point terms. A learned potential proposed the structures, r²SCAN+rVV10 converged them, and any other method is a single point on those. This sort of step missed our check against measurements. Against 3 measured activation energies of hydrides' and HCl's sticking on Si(001) and Ge(001), with zero-point terms added and the lowest of our mechanisms for each, r²SCAN+rVV10 was off by 0.33 eV on average (98% of their mean size), and too low in each. On the same structures the error was 0.26 eV (77%) in HSE06-D3(BJ), 0.21 eV (62%) in rev-vdW-DF2, 0.19 eV (57%) in RPBE. An apparent activation energy of sticking is only a rough measure of the saddle's energy from the gas. RPBE has no dispersion term, so can put a state that dispersion binds, as it does a large adsorbed molecule, far too high. The methods' agreement is therefore also counted without it."], "members": [{"member": "Al(CH₃)₃(g) → Al(CH₃)₂* + CH₃*", "note": "In its lowest product a fragment is also bonded to a further atom of the surface, and other members may have missed such a form.", "r²SCAN+rVV10": -1.19, "HSE06-D3(BJ)": -1.35, "rev-vdW-DF2": -0.87, "RPBE": -0.07, "ωB97M-V": -1.21}, {"member": "AsH₂C(CH₃)₃(g) → AsHC(CH₃)₃* + H*", "r²SCAN+rVV10": -1.16, "HSE06-D3(BJ)": -1.44, "rev-vdW-DF2": -0.94, "RPBE": -0.1, "ωB97M-V": -1.21}, {"member": "AsH₃(g) → AsH₂* + H*", "r²SCAN+rVV10": -0.68, "HSE06-D3(BJ)": -0.87, "rev-vdW-DF2": -0.52, "RPBE": -0.04, "ωB97M-V": -0.69}, {"member": "CBr₄(g) → CBr₃* + Br*", "r²SCAN+rVV10": -0.76, "HSE06-D3(BJ)": -0.95, "rev-vdW-DF2": -0.7, "RPBE": 0.07, "ωB97M-V": -0.49}, {"member": "CCl₄(g) → CCl₃* + Cl*", "note": "Its own record lists a doubt. One of its states has partly filled levels, and so no true spin state.", "r²SCAN+rVV10": -0.53, "HSE06-D3(BJ)": -0.66, "rev-vdW-DF2": -0.46, "RPBE": 0.28}, {"member": "Ga(CH₃)₃(g) → Ga(CH₃)₂* + CH₃*", "r²SCAN+rVV10": -0.64, "HSE06-D3(BJ)": -0.79, "rev-vdW-DF2": -0.54, "RPBE": 0.2, "ωB97M-V": -0.66}, {"member": "Ga(C₂H₅)₃(g) → Ga(C₂H₅)₂* + C₂H₅*", "note": "In its lowest product a fragment is also bonded to a further atom of the surface, and other members may have missed such a form.", "r²SCAN+rVV10": -1.14, "HSE06-D3(BJ)": -1.3, "rev-vdW-DF2": -0.83, "RPBE": 0.57, "ωB97M-V": -1.16}, {"member": "GaCl₃(g) → GaCl₂* + Cl*", "note": "Its own record lists a doubt. In its lowest product a fragment is also bonded to a further atom of the surface, and other members may have missed such a form. Its reaction energy is for the product in which GaCl₂ goes to the As atom and Cl to the Ga atom, and its other values are for a path on which GaCl₂ goes to the Ga atom and Cl to the As atom.", "r²SCAN+rVV10": -1.65, "HSE06-D3(BJ)": -1.86, "rev-vdW-DF2": -1.41, "RPBE": -0.69, "ωB97M-V": -1.68}, {"member": "H₂O(g) → OH* + H*", "r²SCAN+rVV10": -0.89, "HSE06-D3(BJ)": -0.83, "rev-vdW-DF2": -0.67, "RPBE": -0.29, "ωB97M-V": -0.87}, {"member": "H₂S(g) → SH* + H*", "r²SCAN+rVV10": -0.78, "HSE06-D3(BJ)": -0.89, "rev-vdW-DF2": -0.66, "RPBE": -0.2, "ωB97M-V": -0.73}, {"member": "In(CH₃)₃(g) → In(CH₃)₂* + CH₃*", "r²SCAN+rVV10": -0.71, "HSE06-D3(BJ)": -0.86, "rev-vdW-DF2": -0.58, "RPBE": 0.2, "ωB97M-V": -0.75}, {"member": "PH₂C(CH₃)₃(g) → PHC(CH₃)₃* + H*", "r²SCAN+rVV10": -1.38, "HSE06-D3(BJ)": -1.6, "rev-vdW-DF2": -1.14, "RPBE": -0.29, "ωB97M-V": -1.39}, {"member": "PH₃(g) → PH₂* + H*", "r²SCAN+rVV10": -0.83, "HSE06-D3(BJ)": -0.97, "rev-vdW-DF2": -0.66, "RPBE": -0.19, "ωB97M-V": -0.8}, {"member": "Sb(CH₃)₃(g) → Sb(CH₃)₂* + CH₃*", "note": "Its own record lists a doubt.", "r²SCAN+rVV10": -1.21, "HSE06-D3(BJ)": -1.54, "rev-vdW-DF2": -0.99, "RPBE": -0.21}, {"member": "SiH₄(g) → SiH₃* + H*", "r²SCAN+rVV10": -0.34, "HSE06-D3(BJ)": -0.47, "rev-vdW-DF2": -0.29, "RPBE": 0.12, "ωB97M-V": -0.39}, {"member": "Si₂H₆(g) → SiH₃* + SiH₃*", "r²SCAN+rVV10": -0.59, "HSE06-D3(BJ)": -0.82, "rev-vdW-DF2": -0.5, "RPBE": 0.26, "ωB97M-V": -0.67}, {"member": "Zn(CH₃)₂(g) → ZnCH₃* + CH₃*", "r²SCAN+rVV10": -0.49, "HSE06-D3(BJ)": -0.57, "rev-vdW-DF2": -0.36, "RPBE": 0.31, "ωB97M-V": -0.48}, {"member": "Zn(C₂H₅)₂(g) → ZnC₂H₅* + C₂H₅*", "r²SCAN+rVV10": -1.07, "HSE06-D3(BJ)": -1.27, "rev-vdW-DF2": -0.78, "RPBE": 0.35, "ωB97M-V": -1.09}], "agreement": {"margin": 0.03, "all methods but RPBE": {"on_each_member's_sign": {"agree": 18, "disagree": 0}, "on_each_pair's_order": {"agree": 129, "disagree": 10, "too_close_to_tell": 14}}, "all methods": {"on_each_member's_sign": {"agree": 9, "disagree": 9}, "on_each_pair's_order": {"agree": 88, "disagree": 46, "too_close_to_tell": 19}}, "HSE06-D3(BJ) against r²SCAN+rVV10": {"on_each_member's_sign": {"agree": 18, "disagree": 0}, "on_each_pair's_order": {"agree": 137, "disagree": 4, "too_close_to_tell": 12}, "mean_difference": -0.167, "mean_absolute_difference_as_percent_of_the_mean_size": 19.5, "mean_absolute_difference_in_changes_between_members_as_percent_of_their_mean_size": 22.3}, "rev-vdW-DF2 against r²SCAN+rVV10": {"on_each_member's_sign": {"agree": 18, "disagree": 0}, "on_each_pair's_order": {"agree": 141, "disagree": 1, "too_close_to_tell": 11}, "mean_difference": 0.174, "mean_absolute_difference_as_percent_of_the_mean_size": 19.6, "mean_absolute_difference_in_changes_between_members_as_percent_of_their_mean_size": 25.4}, "ωB97M-V against r²SCAN+rVV10": {"on_each_member's_sign": {"agree": 16, "disagree": 0}, "on_each_pair's_order": {"agree": 107, "disagree": 4, "too_close_to_tell": 9}, "mean_difference": 0.00187, "mean_absolute_difference_as_percent_of_the_mean_size": 5.1, "mean_absolute_difference_in_changes_between_members_as_percent_of_their_mean_size": 17.4}, "RPBE against r²SCAN+rVV10": {"on_each_member's_sign": {"agree": 9, "disagree": 9}, "on_each_pair's_order": {"agree": 104, "disagree": 36, "too_close_to_tell": 13}, "mean_difference": 0.907, "mean_absolute_difference_as_percent_of_the_mean_size": 101.7, "mean_absolute_difference_in_changes_between_members_as_percent_of_their_mean_size": 84.5}}}, {"quantity": "the reaction energy, in eV", "methods_and_checks": ["Plane-wave PAW DFT on slabs in the DFT code, with no zero-point terms. A learned potential proposed the structures, r²SCAN+rVV10 converged them, and any other method is a single point on those. This sort of step missed our check against measurements. Against 3 measured activation energies of hydrides' and HCl's sticking on Si(001) and Ge(001), with zero-point terms added and the lowest of our mechanisms for each, r²SCAN+rVV10 was off by 0.33 eV on average (98% of their mean size), and too low in each. On the same structures the error was 0.26 eV (77%) in HSE06-D3(BJ), 0.21 eV (62%) in rev-vdW-DF2, 0.19 eV (57%) in RPBE. An apparent activation energy of sticking is only a rough measure of the saddle's energy from the gas. RPBE has no dispersion term, so can put a state that dispersion binds, as it does a large adsorbed molecule, far too high. The methods' agreement is therefore also counted without it."], "members": [{"member": "Al(CH₃)₃(g) → Al(CH₃)₂* + CH₃*", "note": "In its lowest product a fragment is also bonded to a further atom of the surface, and other members may have missed such a form.", "r²SCAN+rVV10": -1.54, "HSE06-D3(BJ)": -1.77, "rev-vdW-DF2": -1.22, "RPBE": -0.41, "ωB97M-V": -1.57}, {"member": "AsH₂C(CH₃)₃(g) → AsHC(CH₃)₃* + H*", "r²SCAN+rVV10": -1.13, "HSE06-D3(BJ)": -1.4, "rev-vdW-DF2": -0.91, "RPBE": -0.07, "ωB97M-V": -1.25}, {"member": "AsH₃(g) → AsH₂* + H*", "r²SCAN+rVV10": -0.96, "HSE06-D3(BJ)": -1.17, "rev-vdW-DF2": -0.75, "RPBE": -0.29, "ωB97M-V": -1.04}, {"member": "CBr₄(g) → CBr₃* + Br*", "r²SCAN+rVV10": -2.55, "HSE06-D3(BJ)": -2.86, "rev-vdW-DF2": -2.23, "RPBE": -1.19, "ωB97M-V": -2.67}, {"member": "CCl₄(g) → CCl₃* + Cl*", "note": "Its own record lists a doubt. One of its states has partly filled levels, and so no true spin state.", "r²SCAN+rVV10": -2.28, "HSE06-D3(BJ)": -2.46, "rev-vdW-DF2": -1.98, "RPBE": -1.12}, {"member": "Ga(CH₃)₃(g) → Ga(CH₃)₂* + CH₃*", "r²SCAN+rVV10": -1.53, "HSE06-D3(BJ)": -1.73, "rev-vdW-DF2": -1.24, "RPBE": -0.39, "ωB97M-V": -1.56}, {"member": "Ga(C₂H₅)₃(g) → Ga(C₂H₅)₂* + C₂H₅*", "note": "In its lowest product a fragment is also bonded to a further atom of the surface, and other members may have missed such a form.", "r²SCAN+rVV10": -1.85, "HSE06-D3(BJ)": -2.1, "rev-vdW-DF2": -1.55, "RPBE": -0.4, "ωB97M-V": -1.9}, {"member": "GaCl₃(g) → GaCl₂* + Cl*", "note": "Its own record lists a doubt. In its lowest product a fragment is also bonded to a further atom of the surface, and other members may have missed such a form. Its reaction energy is for the product in which GaCl₂ goes to the As atom and Cl to the Ga atom, and its other values are for a path on which GaCl₂ goes to the Ga atom and Cl to the As atom.", "r²SCAN+rVV10": -1.47, "HSE06-D3(BJ)": -1.73, "rev-vdW-DF2": -1.24, "RPBE": -0.39, "ωB97M-V": -1.45}, {"member": "H₂O(g) → OH* + H*", "r²SCAN+rVV10": -0.62, "HSE06-D3(BJ)": -0.56, "rev-vdW-DF2": -0.38, "RPBE": -0.08, "ωB97M-V": -0.65}, {"member": "H₂S(g) → SH* + H*", "r²SCAN+rVV10": -1.08, "HSE06-D3(BJ)": -1.19, "rev-vdW-DF2": -0.85, "RPBE": -0.44, "ωB97M-V": -1.14}, {"member": "In(CH₃)₃(g) → In(CH₃)₂* + CH₃*", "r²SCAN+rVV10": -1.91, "HSE06-D3(BJ)": -2.1, "rev-vdW-DF2": -1.58, "RPBE": -0.72, "ωB97M-V": -1.89}, {"member": "PH₂C(CH₃)₃(g) → PHC(CH₃)₃* + H*", "r²SCAN+rVV10": -0.93, "HSE06-D3(BJ)": -1.17, "rev-vdW-DF2": -0.71, "RPBE": 0.15, "ωB97M-V": -1.03}, {"member": "PH₃(g) → PH₂* + H*", "r²SCAN+rVV10": -0.77, "HSE06-D3(BJ)": -0.94, "rev-vdW-DF2": -0.56, "RPBE": -0.13, "ωB97M-V": -0.83}, {"member": "Sb(CH₃)₃(g) → Sb(CH₃)₂* + CH₃*", "note": "Its own record lists a doubt.", "r²SCAN+rVV10": -1.42, "HSE06-D3(BJ)": -1.7, "rev-vdW-DF2": -1.16, "RPBE": -0.29}, {"member": "SiH₄(g) → SiH₃* + H*", "r²SCAN+rVV10": -0.7, "HSE06-D3(BJ)": -0.86, "rev-vdW-DF2": -0.48, "RPBE": -0.12, "ωB97M-V": -0.77}, {"member": "Si₂H₆(g) → SiH₃* + SiH₃*", "r²SCAN+rVV10": -1.12, "HSE06-D3(BJ)": -1.4, "rev-vdW-DF2": -0.93, "RPBE": -0.29, "ωB97M-V": -1.26}, {"member": "Zn(CH₃)₂(g) → ZnCH₃* + CH₃*", "r²SCAN+rVV10": -1.35, "HSE06-D3(BJ)": -1.54, "rev-vdW-DF2": -1.08, "RPBE": -0.6, "ωB97M-V": -1.42}, {"member": "Zn(C₂H₅)₂(g) → ZnC₂H₅* + C₂H₅*", "note": "In RPBE another of its products lies lower.", "r²SCAN+rVV10": -1.65, "HSE06-D3(BJ)": -1.88, "rev-vdW-DF2": -1.36, "RPBE": -0.54, "ωB97M-V": -1.74}], "agreement": {"margin": 0.03, "all methods but RPBE": {"on_each_member's_sign": {"agree": 18, "disagree": 0}, "on_each_pair's_order": {"agree": 142, "disagree": 0, "too_close_to_tell": 11}}, "all methods": {"on_each_member's_sign": {"agree": 17, "disagree": 1}, "on_each_pair's_order": {"agree": 115, "disagree": 19, "too_close_to_tell": 19}}, "HSE06-D3(BJ) against r²SCAN+rVV10": {"on_each_member's_sign": {"agree": 18, "disagree": 0}, "on_each_pair's_order": {"agree": 144, "disagree": 0, "too_close_to_tell": 9}, "mean_difference": -0.206, "mean_absolute_difference_as_percent_of_the_mean_size": 15.4, "mean_absolute_difference_in_changes_between_members_as_percent_of_their_mean_size": 13.8}, "rev-vdW-DF2 against r²SCAN+rVV10": {"on_each_member's_sign": {"agree": 18, "disagree": 0}, "on_each_pair's_order": {"agree": 147, "disagree": 0, "too_close_to_tell": 6}, "mean_difference": 0.258, "mean_absolute_difference_as_percent_of_the_mean_size": 18.7, "mean_absolute_difference_in_changes_between_members_as_percent_of_their_mean_size": 8.5}, "ωB97M-V against r²SCAN+rVV10": {"on_each_member's_sign": {"agree": 16, "disagree": 0}, "on_each_pair's_order": {"agree": 115, "disagree": 0, "too_close_to_tell": 5}, "mean_difference": -0.0631, "mean_absolute_difference_as_percent_of_the_mean_size": 5.2, "mean_absolute_difference_in_changes_between_members_as_percent_of_their_mean_size": 9.1}, "RPBE against r²SCAN+rVV10": {"on_each_member's_sign": {"agree": 17, "disagree": 1}, "on_each_pair's_order": {"agree": 120, "disagree": 19, "too_close_to_tell": 14}, "mean_difference": 0.974, "mean_absolute_difference_as_percent_of_the_mean_size": 70.6, "mean_absolute_difference_in_changes_between_members_as_percent_of_their_mean_size": 51.7}}}]}